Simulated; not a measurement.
{"formula": "CaZn2Sn2", "space_group": "C2/m", "property": "Mössbauer parameters", "of": {"nucleus": "119Sn"}, "method": {"name": "r²SCAN", "program": "dft", "known_error": "In our tests its isomer shifts missed 27 measured ones by 0.12 mm/s on average, and its splittings were typically a quarter off, and too large for tin(II)."}, "notes": ["The parameters are for atoms at rest. Velocities are for the γ ray of 23.87 keV. The splitting has the sign of eQVzz, for the excited level's tabulated quadrupole moment Q of −132 mb (Stone, IAEA, INDC(NDS)-0833, 2021).", "The isomer shift is against CaSnO₃ or SnO₂, from the density at the nucleus by a straight line that is fitted to the measured shifts of 27 sites. How well it ranks similar crystals hasn't been tested.", "Spin–orbit coupling is left out, which can move the gradients at and beside Sn. In our tests it moved some heavy elements' by next to nothing, and Bi's in Bi₂Se₃ by over half.", "The remaining notes are on the crystal's structure and ground state.", "r²SCAN puts grey tin, the reference for Sn, about 0.1 eV per atom too far below white tin, the metal (against the real difference in Mehl et al., arXiv:2010.07168). So a metal's formation energy can be about 0.1 eV too high for each Sn atom, as our fit to measured intermetallics also finds, with a wide scatter. That changes its energy above the hull only where elemental Sn is a competing phase."], "values": {"sites": {"Sn": {"isomer_shift_mm_per_s": 1.9, "quadrupole_splitting_mm_per_s": -0.96, "Vzz_1e21_V_per_m2": 10.8, "asymmetry": 0.68, "Vzz_axis": "towards a neighbouring Sn"}}}, "structure": {"cell": {"a": 6.529, "b": 6.421, "c": 6.374, "beta": 118.55}, "sites": [["Ca", "2a", 0, 0, 0], ["Zn", "4h", 0, 0.197, 0.5], ["Sn", "4i", 0.4271, 0, 0.7475]], "relaxed_in": "r²SCAN", "starting_structure": "a calculated one from the Alexandria database"}, "ground_state": {"method": "r²SCAN", "program": "dft", "energy_above_hull_meV_per_atom": 58, "magnetic_order": "none"}, "notes_on_the_results": {"notes": ["By Löwdin's projections, Sn's valence shell holds 1.58 s and 3.55 p electrons, of which the p orbital along the axis of Vzz holds 0.98 electrons, and the two across it 1.28 each on average. These counts move charge from anions to cations, so they compare only between sites with like neighbours, and to about 0.03 electron. In our tests such counts followed large changes of a gradient, but not always those of about 10%. In a few test crystals an s electron was worth about +3.6 mm/s of shift, and a p electron −0.4."]}, "run_times": {"this_property": ["r²SCAN single point with electric field gradients, 2 runs (5 atoms): 11 s (1,734 k-points) and 21 s (3,872 k-points) on 16 vCPUs (AMD EPYC).", "r²SCAN single point (5 atoms, 768 k-points): 24 s on 4 vCPUs (AMD EPYC).", "Together these used 10 vCPU-minutes."]}}